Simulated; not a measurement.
{"formula": "Fr3AmF8", "space_group": "I4/mmm", "property": "effective masses", "method": {"name": "r²SCAN without spin–orbit coupling or phonons, as the bare bands' conductivity masses, averaged over each edge's carriers at 300 K", "program": "The DFT code and BoltzTraP2 26.3.1"}, "notes": ["A carrier's mass is the harmonic mean over directions.", "The distance to the next band is the least at one k-point, among the states within 0.1 eV of the edge.", "A density-of-states mass is that of one band with both spins which would hold as many carriers.", "The moments are held in their order, which a real crystal may have lost at 300 K. Another order, even of nearly the same energy, can halve or double a heavy mass.", "Values are capped at 50 mₑ. A heavier mass is only rough, and the interpolation's noise can make it far too light.", "In reality an actinide's 5f bands are much changed by spin–orbit coupling and by correlation, which are left out, so the figures for any edge that is made of them are only a rough guide.", "Coordinates of k are in the reciprocal axes of the conventional cell.", "The remaining notes are on the crystal's structure and ground state.", "Nearly all the compounds of Am and Fr from which the hull is built are copies of like elements' compounds, so a missing competing phase is likelier than usual.", "A partly filled 5f shell has several states in r²SCAN, and a calculation can end in one that is up to 0.1 eV per atom above the lowest, with another gap and another ranking of the magnetic orders. In our tests against measurement, r²SCAN bound trivalent americium too weakly, by about 0.8 eV for each Am atom, and tetravalent by 0.4. So it can make americium divalent where it really isn't.", "The ground state's moments on americium are the spins alone, without the orbital moments that spin–orbit coupling brings. In trivalent americium, the usual kind, the orbital moment cancels the spin, so americium may really have no moment.", "r²SCAN puts the filled 5f levels of americium too high and the empty ones too low, so the real gap may be much wider than r²SCAN's, as it was by 1.5 to 2 eV in our tests of three dioxides.", "r²SCAN can choose the wrong magnetic order, or give one to a crystal that really has none."], "caution": "Some of these results are doubtful; see the notes after them.", "values": {"electron_mass_mₑ": 22, "electron_masses_by_direction_mₑ": {"in the ab plane": 17, "along c": "over 50"}, "electron_density_of_states_mass_mₑ": 16, "effective_density_of_conduction_states_at_300_K_per_cm3": 1.6e+21, "conduction_bottom_at": "near k = (0.25, 0.25, 0)", "distance_to_the_next_conduction_band_of_its_spin_eV": 0.0, "distance_to_the_conduction_bottom_of_the_other_spin_eV": 1.42, "hole_mass_mₑ": 12, "hole_masses_by_direction_mₑ": {"in the ab plane": 26, "along c": 6.0}, "hole_density_of_states_mass_mₑ": 8.3, "effective_density_of_valence_states_at_300_K_per_cm3": 6e+20, "valence_top_at": "Γ", "distance_to_the_next_valence_band_of_its_spin_eV": 0.49, "distance_to_the_valence_top_of_the_other_spin_eV": 0.72}, "structure": {"cell": {"a": 6.528, "c": 12.983}, "sites": [["Fr", "2a", 0, 0, 0], ["Fr", "4d", 0, 0.5, 0.25], ["Am", "2b", 0, 0, 0.5], ["F", "16m", 0.1917, 0.1917, 0.401]], "relaxed_in": "r²SCAN", "starting_structure": "a guess, made by putting other elements into another crystal's structure, with its cell estimated from like compounds, by learned potentials and a fit to DFT's volumes"}, "ground_state": {"method": "r²SCAN", "program": "dft", "energy_above_hull_meV_per_atom": 0, "magnetic_order": "ferromagnetic", "kind_of_order_is_decided_in_this_method": false}, "notes_on_the_results": {"notes": ["Electrons, whose edge lies at a point near k = (0.25, 0.25, 0): 17.1 mₑ in the ab plane and 51 along c, with a harmonic mean of 22.0. Their density-of-states mass, that of one band with both spins which would hold as many carriers as all their valleys do, is 16.1 mₑ. At the edge's own wavevector, the next band of its spin lies 0.08 eV higher. Among the states within 0.1 eV of the edge, that vertical distance falls to zero. The other spin's edge lies about 1.42 eV higher.", "The gap of these bands, 0.93 eV, is well under HSE06's, 2.33, so their edges may be other states than the real ones, or have other shapes.", "The remaining notes are on the crystal's structure and ground state.", "The magnetic order is undecided, since the lowest states are too close to rank with confidence."], "on_the_method": {"known_error": "We have no test on magnets or on bands as narrow as its electrons' and holes', whose masses depend strongly on the functional, and whose real carriers often hop as small polarons."}}, "run_times": {"this_property": ["r²SCAN single point with band energies, 4 runs (12 atoms, 128 k-points, spin-polarised): from 22 s (bands at 27 k-points) to 96 s (bands at 320 k-points) on 16 vCPUs (Intel Xeon), summing to 4.1 min.", "BoltzTraP2, band interpolation and Boltzmann transport (12 atoms, 3 bands, 122 irreducible k-points): 2 s on 4 vCPUs (AMD EPYC).", "Together these used 65 vCPU-minutes."]}}